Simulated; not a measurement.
{"formula": "LiCrGe2O6", "space_group": "P2_1/c", "property": "relaxed structure and ground state", "method": {"name": "LDA", "program": "dft", "in_general": "The crystal is relaxed with density functional theory in a plane-wave PAW code, using LDA, the local density approximation, with spin. DFT starts from a learned potential's guess (PET-MAD or PET-OMat) where that lies near the starting structure, and from the starting structure too where the guess goes far. A few collinear magnetic orders are tried wherever a moment survives, and the relaxation keeps the starting symmetry unless such an order lowers it. All this is at 0 K, for perfectly ordered crystals, without zero-point energy, spin–orbit coupling, a Hubbard U or long-range dispersion forces.", "caveats": ["Its PAW files were made for PBE, and in tests two programs' LDA formation energies typically differed by 0.01 eV per atom, and by 0.02 in oxides."]}, "values": {"volume_Å3_per_atom": 10.33, "density_g_per_cm3": 4.82, "formation_energy_eV_per_atom": -2.066, "band_gap_eV": 1.59, "least_direct_gap_eV": 1.61, "magnetic_order": "antiferromagnetic", "net_spin_moment_μB_per_formula_unit": 0.0, "largest_atomic_spin_moment_μB": 2.21}, "structure": {"cell": {"a": 9.47, "b": 8.561, "c": 5.233, "beta": 103.02}, "sites": [["Li", "4e", 0.2413, 0.0123, 0.4556], ["Cr", "4e", 0.2481, 0.663, 0.4534], ["Ge", "4e", 0.0557, 0.1568, 0.8307], ["Ge", "4e", 0.454, 0.1535, 0.225], ["O", "4e", 0.1152, 0.1816, 0.172], ["O", "4e", 0.1333, 0.5082, 0.2376], ["O", "4e", 0.1358, 0.6663, 0.7344], ["O", "4e", 0.3556, 0.6639, 0.1751], ["O", "4e", 0.3815, 0.2026, 0.4961], ["O", "4e", 0.3866, 0.5314, 0.6613]], "relaxed_in": "LDA", "starting_structure": "a measured one from the Crystallography Open Database", "before_relaxation": {"space_group": "P2_1/c", "cell": {"a": 9.52, "b": 8.719, "c": 5.341, "beta": 103.15}, "sites": [["Li", "4e", 0.2429, 0.0141, 0.4639], ["Cr", "4e", 0.2487, 0.6599, 0.4614], ["Ge", "4e", 0.0542, 0.1584, 0.8246], ["Ge", "4e", 0.4532, 0.1556, 0.2266], ["O", "4e", 0.1129, 0.1891, 0.1577], ["O", "4e", 0.1308, 0.5072, 0.2447], ["O", "4e", 0.1359, 0.6679, 0.7409], ["O", "4e", 0.3573, 0.6675, 0.1841], ["O", "4e", 0.3824, 0.2094, 0.4903], ["O", "4e", 0.3858, 0.5259, 0.6688]]}}, "measured": ["Measured at 295 K: a = 9.520 Å, b = 8.719 Å, c = 5.341 Å and β = 103.15° (Redhammer et al., Acta Crystallographica C, 2008; COD 2016855). The relaxed volume is 4.2% smaller. In the measured cell, the relaxed fractional coordinates put every atom within 0.10 Å of its measured place."], "notes_on_the_results": {"notes": ["Relaxed LiCrGe₂O₆: space group P2_1/c, 40 atoms in the primitive cell, 10.33 Å³ per atom, 4.82 g/cm³", "Neighbours: Li has 6 O at 1.98 to 2.31 Å [LiO₆ octahedron, uneven bonds, angles 75 to 115°]. Cr has 6 O at 1.88 to 2.01 Å [CrO₆ octahedron, angles 81 to 99°]. Ge1 and Ge2 have 4 O at 1.71 to 1.77 Å [GeO₄ tetrahedron, angles 100 to 118°]. O1 and O5 have 2 Ge at 1.75 to 1.77 Å (121 to 124° apart) and 1 Li at 2.08 to 2.22 Å. O2 has 1 Ge at 1.71 Å, 1 Cr at 1.91 Å and 1 Li at 1.98 Å. O3 and O4 have 1 Ge at 1.76 to 1.77 Å, 2 Cr at 1.96 to 2.01 Å and 1 Li at 2.04 to 2.05 Å. O6 has 1 Ge at 1.71 Å, 1 Cr at 1.88 Å (Ge–O–Cr 148°) and 1 Li at 2.31 Å. The shortest Li–Ge distance is 2.84 Å, Li–Cr 2.99 Å, Cr–Cr 3.01 Å, Ge–Ge 3.06 Å and Cr–Ge 3.17 Å.", "Formation energy: −2.066 eV per atom, from bcc Li (space group Im-3m), bcc Cr (space group Im-3m), Ge (space group Fd-3m) and O₂ molecules.", "Magnetism: antiferromagnetic, with no net moment. Spins are opposed in all of the Cr–Cr pairs at 3.01 Å. The spins form alternating (1 0 −1) layers, 2.5 Å apart. The moments within atomic spheres, whose radii are about 0.4 of each atom's shortest bond and so grow with it, are Cr ±2.21 μB.", "This is the lowest state found from 14 collinear starts. On the structure relaxed from parallel spins, rougher runs with fewer k-points give the states these energies in meV per Cr, by the share of Cr–Cr pairs that are opposed: this order (all at 3.04 Å, all at 5.42 Å and all at 5.55 Å), −8.2; all at 3.04 Å, none at 5.42 Å and all at 5.55 Å, −7.8; all at 3.04 Å, all at 5.42 Å and none at 5.55 Å, −6.2; all at 3.04 Å, none at 5.42 Å and none at 5.55 Å, −5.9; parallel, 0. With each relaxed and with the full k-points, this state lies 13.4 meV per Cr below parallel spins. The list leaves out further states, from −5.0 up.", "Band gap (LDA): 1.59 eV, indirect, from the zone-boundary point k = (0.5, 0, −0.5) to Γ. The least direct gap is 1.61 eV, at Γ. Here k is in the reciprocal axes of the conventional cell."]}, "run_times": {"this_calculation": ["LDA single point, 6 runs (40 atoms): from 17 s (16 k-points, light settings) to 51 s (24 k-points, spin-polarised) on 4 vCPUs (Intel Xeon), summing to 3.2 min.", "LDA single point, 12 runs (spin-polarised): from 8 s (40 atoms, 16 k-points, light settings) to 34 s (40 atoms, 112 k-points) on 16 vCPUs, summing to 3.5 min.", "LDA relaxation, 2 runs (40 atoms, 24 k-points, spin-polarised): 19 s (7 steps) and 32 s (5 steps) on 16 vCPUs (AMD EPYC).", "LDA single point with band energies, 2 runs (40 atoms, 112 k-points, spin-polarised): 1.9 min (bands at 21 k-points) and 3.3 min (bands at 67 k-points) on 16 vCPUs (Intel Xeon).", "Together these used 2.8 vCPU-hours."]}}